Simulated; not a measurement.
{"what": "Modifying a surface, as before an etch: O replaced by 2 Cl, on bare NiO(100)", "coverage": "1 exchange in the cell, which is 0.7 per nm², or 1/16 for each (1×1) cell of the unreconstructed face", "series": "The coverage changes, through 1, 4 and 8 in the cell.", "method": "Plane-wave PAW DFT in our DFT code, with a smooth cutoff centred on 570 eV, a Γ-centred 2×2 mesh, a dipole correction, and Gaussian smearing of 0.02 eV, extrapolated to zero. Slabs and gases were relaxed in r²SCAN+rVV10. RPBE, rev-vdW-DF2 and HSE06 are single points on the r²SCAN+rVV10 structures and lattice, and of those only rev-vdW-DF2 has dispersion. The cell keeps the untreated lattice, so a modified layer can be strained. Energies have no zero-point, thermal or spin–orbit terms, and none is a barrier. Each slab's energy had a search for lower electronic states, spin-polarised ones included (a lighter one in HSE06). Each gas is the lowest of a few shapes, in each functional's own lowest spin, which needn't be the measured ground state.", "starting_surface": "Ni₄₈O₄₈, over 137.8 Å². The slab was cut from the bulk crystal, with 3 planes, of which the lowest is held. Its (111) planes of Ni have opposed moments, and the lattice is cubic, at that state's relaxed volume. Its back is bare and relaxed. No Hubbard U is applied to Ni.", "search": "Basin hopping with short anneals, on the learned potentials PET-MAD-XS and PET-MAD-S (1.6), which have no spin, tried 5,126 structures, with the added atoms on the surface, in its bonds and beneath it. Those potentials can distort this magnet or its layer, so another learned potential relaxed and ranked their lowest again, beside 100 fresh starts. From the lowest, 200 more were tried on that potential. The surface's own atoms could move, but none was added or lost beyond the exchange, which fixes only the net composition. A structure didn't count if a molecule had come off, if two like added atoms had bonded, if one lay among the held atoms, or if it stood over 6 Å above the starting top. DFT calculated 14 of them and relaxed 11, with PET-MAD-S choosing the optimiser's steps. DFT began each in the starting surface's magnetic order, and only the lowest few had a search for others, which tries some collinear ones. The lowest in this cell needn't be the real surface's form, nor one that it can reach.", "known_errors": "This surface's values haven't been checked against measurements. On elemental metals, r²SCAN+rVV10 overbound 14 measured adatoms by a mean 12% of their bonds (0.41 eV), and RPBE erred by 5%. Against nine measured enthalpies of reactions among main-group gases, the bare electronic energies were off by a mean 2% (0.16 eV) in r²SCAN+rVV10, 8% in RPBE, 5% in rev-vdW-DF2 and 2% in HSE06. Against four of tungsten's fluorides, which also lack spin–orbit coupling, r²SCAN+rVV10 overbound by a mean 7% (0.9 eV). Removal energies haven't been checked against measurements, and aren't etch rates. They can jump by several eV between coverages, with how well the hole heals. Of about 1,600 whose remaining atoms another calculation also reached, a fifth were over 10% lower with the rest in its lowest known form. RPBE's removal energies can be far below the others'. In one test each on Si, TiN and HfO₂, relaxing the slabs in RPBE at its own volume raised them by 1, 5 and 19% (up to 0.65 eV), which closed under a fifth of that difference. A second search, twice as hard and from another seed, ended over 0.05 eV a cell above or below the first in 3 of 78 plain overlayers, and in 33 of 76 rebuilt layers. Those 33 differed by a median 3% of the mean reaction energy (0.04 eV), and four by over 10%. On the same structures and one k-point, VASP differed from our DFT code by a mean 0.7% in both 173 reaction energies (0.01 eV) and 100 removal energies (0.03 eV).", "lowest_structure_in_r²SCAN+rVV10": "The added atoms lie on the surface, and break none of its back bonds.", "reaction_energies_eV (negative is downhill)": [{"reaction": "O(surface) + 2 HCl(g) → 2 Cl(surface) + H₂O(g)", "mean_from_the_starting_surface": {"r²SCAN+rVV10": -1.3, "RPBE": -0.92, "rev-vdW-DF2": -1.48, "HSE06": -0.9}, "methods_on_its_sign": "they agree"}, {"reaction": "O(surface) + Cl₂(g) → 2 Cl(surface) + 1/2 O₂(g)", "mean_from_the_starting_surface": {"r²SCAN+rVV10": -0.74, "RPBE": -0.37, "rev-vdW-DF2": -0.78, "HSE06": -0.25}, "methods_on_its_sign": "they agree"}], "taking_off_an_atom": {"about": "The energy to take one atom of the surface into the gas, alone or with ligands from within 5 Å. A learned potential ranked up to 12 unlike atoms that have enough within that reach, mostly with only their own and the nearest others, and DFT relaxed what the easiest of those left behind. That had no further search, so each value is an upper bound on its reaction's energy in this cell. A lone atom was taken from a modified site. Bonds and moves are net changes, since a like atom can drop into the hole. Only these products were tried.", "from_this_surface": [{"leaves_as": "NiCl₂(g)", "its_unpaired_electrons_in_r²SCAN+rVV10": 2, "energy_eV": {"r²SCAN+rVV10": 4.81, "RPBE": 1.85, "rev-vdW-DF2": 3.32, "HSE06": 3.92}, "methods_on_the_sign": "they agree", "bonds_cut": {"Ni–O": 4, "Ni–Cl": 5}, "its_ligands": "It had 1 of its 2 ligands, and took 1 from other atoms.", "atoms_tried": 4, "largest_move_of_the_rest_Å": 0.36}]}, "the_modified_layer": {"about": "All in r²SCAN+rVV10, as means over each group. For the surface's own atoms, two numbers are the values before and after the modification. Bonds are judged by distance. A back bond joins two of the starting surface's atoms, other than H and terminal groups, and counts as broken once it's 25% longer or another atom has gone into it. ICOHP (more negative for a stronger covalent bond, and not a bond energy) and the bond order ICOBI come from our DFT code's own, still provisional projection, and compare only between bonds of the same elements. Bader's charges are left out where their basins are in doubt. Löwdin's depend on the projection, and show only trends.", "added_atoms": [{"atoms": "1 Cl, bonded to 4 Ni", "height_over_those_Å": 0.89, "Bader_charge_e": -0.64, "Löwdin_charge_e": -0.45, "Cl–Ni": {"length_Å": 2.416, "ICOHP_eV": -1.35, "ICOBI": 0.19}}, {"atoms": "1 Cl, bonded to 2 Ni", "height_over_those_Å": 2.05, "Bader_charge_e": -0.65, "Löwdin_charge_e": -0.57, "Cl–Ni": {"length_Å": 2.432, "ICOHP_eV": -1.56, "ICOBI": 0.3}}], "lowest_and_highest_added_atom_over_the_starting_top_Å": [0.97, 2.27], "mean_distance_to_the_nearest_like_added_atom_Å": {"Cl": 3.75}, "the_surface's_atoms": [{"atoms": "4 Ni, bonded to 1 Cl of the added atoms", "rise_Å": 0.06, "Bader_charge_e": [1.24, 1.22], "change_of_Löwdin_charge_e": -0.03, "size_of_the_Hirshfeld_moment_μB": [1.6, 1.58], "back_bonds_an_atom": {"before": 5.0, "kept": 4.2, "lost_in_the_exchange": 0.8}, "kept_back_bonds": {"to": "O", "length_Å": [2.067, 2.072], "ICOHP_eV": [-1.76, -1.76], "ICOBI": [0.265, 0.268]}}, {"atoms": "1 Ni, bonded to 2 Cl of the added atoms", "rise_Å": 0.32, "Bader_charge_e": [1.24, 1.2], "change_of_Löwdin_charge_e": -0.06, "size_of_the_Hirshfeld_moment_μB": [1.6, 1.56], "back_bonds_an_atom": {"before": 5.0, "kept": 4.0, "lost_in_the_exchange": 1.0}, "kept_back_bonds": {"to": "O", "length_Å": [2.068, 2.166], "ICOHP_eV": [-1.76, -1.47], "ICOBI": [0.264, 0.229]}}], "broken_back_bonds_in_the_cell": 0, "the_cell's_net_and_summed_absolute_moments_μB": {"before": [-0.0, 77.9], "after": [-0.0, 78.0]}}, "levels_eV": {"about": "The edges are the highest filled and lowest empty levels on the mesh, from the vacuum over the top face. The whole slab's are often states of its untreated back. They are a thin slab's, which may be surface states, and aren't the bulk's ionisation energy or electron affinity.", "edges": {"r²SCAN+rVV10": {"before": {"whole_slab": [-4.8, -2.91]}, "after": {"whole_slab": [-5.34, -3.87]}}, "HSE06": {"before": {"whole_slab": [-5.6, -2.01]}, "after": {"whole_slab": [-6.25, -2.85]}}}, "rise_of_the_vacuum_level_over_the_held_atoms'_potential": {"r²SCAN+rVV10": 0.76, "RPBE": 0.7, "rev-vdW-DF2": 0.62, "HSE06": 0.85}}, "other_structures": {"others_that_r²SCAN+rVV10_relaxed_to_within_0.01_to_0.2_eV_a_cell": 6, "some_with_other_sites_or_bonds (which needn't be the next lowest)": [{"r²SCAN+rVV10_energy_above_this_one_eV_a_cell": 0.05, "added_atoms": "1 Cl bonded to 1 Ni; 1 Cl bonded to 4 Ni. Broken bonds of the surface's own: 0."}]}, "structure": {"about": "Relaxed in r²SCAN+rVV10, in Cartesian Å, and without its 32 deepest atoms.", "cell": [[11.737, 0.0, 0.0], [0.0, 11.737, 0.0], [0.0, 0.0, 24.0]], "added": ["Cl 7.54 8.90 8.39", "Cl 4.39 7.34 7.09"], "others": ["Ni 6.14 8.90 6.43", "Ni 8.76 8.81 6.27", "O 4.37 10.29 6.14", "Ni 2.84 8.90 6.14", "Ni 2.82 5.78 6.13", "O 10.26 7.33 6.12", "O 10.26 10.28 6.12", "Ni 5.95 5.77 6.12", "O 1.45 1.46 6.12", "O 4.37 4.39 6.12", "O 10.26 4.39 6.12", "O 1.44 7.33 6.12", "O 10.26 1.47 6.12", "O 4.38 1.47 6.11", "Ni 2.92 0.01 6.11", "Ni 11.68 8.80 6.11", "O 7.32 1.48 6.11", "O 1.42 10.28 6.10", "O 1.43 4.38 6.10", "Ni 11.70 0.00 6.10", "Ni 11.69 5.87 6.10", "Ni 2.91 2.91 6.10", "Ni 11.71 2.92 6.10", "Ni 8.79 2.92 6.10", "Ni 8.81 5.86 6.10", "Ni 5.85 2.91 6.10", "Ni 8.79 0.01 6.10", "O 7.34 4.36 6.09", "Ni 5.85 0.01 6.09", "O 7.33 7.25 6.02", "O 7.34 10.38 5.97", "O 2.96 8.77 4.10", "O 2.96 5.90 4.09", "O 5.82 8.77 4.09", "Ni 4.42 10.26 4.09", "O 5.82 5.88 4.08", "Ni 10.25 10.26 4.07", "O 8.81 8.80 4.07", "Ni 10.25 7.34 4.07", "Ni 1.45 7.34 4.07", "Ni 4.39 4.39 4.06", "O 2.93 11.73 4.06", "O 0.00 8.80 4.06", "Ni 1.46 1.46 4.06", "O 0.00 5.86 4.06", "O 2.92 2.94 4.06", "O 11.73 11.73 4.06", "Ni 10.27 4.40 4.06", "O 0.00 2.93 4.06", "O 5.86 2.94 4.05", "Ni 7.33 1.46 4.05", "Ni 1.46 10.27 4.05", "Ni 4.39 1.46 4.05", "Ni 10.27 1.46 4.05", "O 8.80 2.93 4.05", "Ni 1.46 4.40 4.05", "Ni 7.33 7.35 4.05", "O 8.81 5.85 4.05", "O 8.81 0.01 4.05", "Ni 7.34 4.39 4.04", "O 5.85 0.01 4.04", "Ni 7.33 10.26 4.02", "Ni 4.40 7.34 4.02"]}, "run_times": ["r²SCAN+rVV10 relaxation of the starting surface in our DFT code, with other functionals' single points (96 atoms): 2,767 s on 16 vCPUs (AMD EPYC).", "r²SCAN+rVV10 relaxations of a gas in our DFT code, with other functionals' single points, 5 runs (2 to 3 atoms): 93 to 1,291 s each on 8 vCPUs (AMD EPYC).", "r²SCAN+rVV10 relaxations with the treatment undone, in our DFT code (96 atoms): 1,412 s on 16 vCPUs (AMD EPYC).", "HSE06 single points in our DFT code, from r²SCAN+rVV10's states (96 atoms): 65 s on one H100.", "basin hopping on the learned potentials PET-MAD-XS and PET-MAD-S (1.6), 2 runs (97 atoms): 960 to 1,312 s each on 16 vCPUs (AMD EPYC, Intel Xeon).", "random changes to structures, with no calculation, 2 runs: 3 to 7 s each on 4 vCPUs (AMD EPYC).", "relaxations with a learned potential, and not DFT, 3 runs (94 to 97 atoms): 1 to 24 s each on one shared H100.", "r²SCAN+rVV10 relaxations of a coverage's candidates in our DFT code, with other functionals' single points (97 atoms): 14,765 s on 16 vCPUs (AMD EPYC).", "r²SCAN+rVV10 relaxations of the surfaces that products leave behind, in our DFT code, with other functionals' single points (94 atoms): 5,392 s on 16 vCPUs (AMD EPYC).", "HSE06 single points in our DFT code, from r²SCAN+rVV10's states (97 atoms): 122 s on one H200."]}